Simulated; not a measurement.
{"formula": "LiCdNbO4", "space_group": "Cmcm", "property": "orbital make-up of the electronic states", "method": {"name": "r²SCAN, with Löwdin's projections of the states", "program": "our DFT code", "known_error": "In our tests on 61 crystals, our DFT code and VASP agreed within 0.05 eV on a centre and 1 point on a share nine times in ten, but another choice of orbitals often changes a share by 10 to 60% of itself, and typically moves a centre by 0.1 eV, or by 0.3 for an early metal's d and 0.7 for a metal's p."}, "notes": ["Our DFT code projects the states on free atoms' orbitals, made orthogonal by Löwdin's method, and our own script averages over energy, so counts and shares are approximate.", "A shell's centre is the mean energy of the middle 80% of its filled states, over all its element's atoms, and its marks are the means around their 10% and 90% points. Its count includes its share of the bonds, so a formally empty shell has one too.", "What a shell has below the lowest energy that is counted, as in the 2s bands of N, O and F, is left out, so its count can be short.", "In our tests against measurement (in arXiv:1505.05245 and arXiv:2007.11150), r²SCAN put the d states of Zn and Cd 1.6 to 3.2 eV too high.", "Energies are from the valence-band top, and states are counted down to −12 eV, or −17 for Cd 4d. A shell may have gaps between its marks, so its centre is a mean and needn't be a level. Weight in a distant band can pull a mark far out, and the centre too.", "The shares of the highest filled and the lowest empty state are means over any states that are degenerate with them. Those within 0.3 eV can differ, since a flatter band nearby can outweigh that state.", "The remaining notes are on the crystal's structure and ground state.", "In a wide-gap oxide of Ti, V, Nb, Ta, Mo or W, the gap in r²SCAN is typically 0 to 15% below the measured edge of absorption, by our tests."], "caution": "Some of these results are doubtful; see the notes after them.", "values": {"filled_shells": {"Cd 4d": {"electrons_per_atom": 9.9, "centre_eV": -5.98, "lower_mark_eV": -6.3, "upper_mark_eV": -4.1}, "Nb 4d": {"electrons_per_atom": 2.7, "centre_eV": -2.99, "lower_mark_eV": -4.4, "upper_mark_eV": -1.7}, "O 2p": {"electrons_per_atom": 5.0, "centre_eV": -1.92, "lower_mark_eV": -4.1, "upper_mark_eV": -0.5}}, "shares_within_0.3_eV_of_the_valence_band_top_percent": {"O 2p": 90, "Cd 4d": 7, "Nb 4d": 1, "the rest": 2}, "shares_within_0.3_eV_of_the_conduction_band_bottom_percent": {"Nb 4d": 7, "O 2p": 6, "the rest": 87}, "shares_of_the_highest_filled_state_percent": {"O 2p": 96, "Cd 4d": 2, "the rest": 2}, "shares_of_the_lowest_empty_state_percent": {"O 2p": 6, "Nb 4d": 1, "the rest": 92}}, "structure": {"cell": {"a": 6.154, "b": 9.178, "c": 6.535}, "sites": [["Li", "4c", 0, 0.3378, 0.25], ["Cd", "4a", 0, 0, 0], ["Nb", "4c", 0, 0.6434, 0.25], ["O", "8f", 0, 0.2468, 0.5151], ["O", "8g", 0.2311, 0.5104, 0.25]], "relaxed_in": "r²SCAN", "starting_structure": "a calculated one from the Alexandria database"}, "ground_state": {"method": "r²SCAN", "program": "our DFT code", "energy_above_hull_meV_per_atom": 59, "magnetic_order": "none"}, "notes_on_the_results": {"notes": ["The rest of the states lies in shells that aren't named, such as most elements' outer s, or in no orbital, as between the atoms. At the conduction-band bottom it is so large that the named shells are a poor description. Most metals' empty p shells aren't projected on, so their neighbours' counts and shares take in part of that weight."]}, "run_times": {"this_property": ["Our DFT code, r²SCAN single point with density of states (14 atoms, 100 k-points, 1,089-point k-mesh for the density of states): 22 s on 16 vCPUs (Intel Xeon)."]}}